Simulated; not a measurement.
{"formula": "Ce8Re13B12", "space_group": "R-3m", "property": "Bader charges", "method": {"name": "r²SCAN, with Bader's analysis of the density", "program": "our DFT code", "known_error": "In our tests on over 100 crystals, our DFT code's and VASP's mean charges of an element differed by 0.01 e in the median, and by about 0.3 e at most, in perchlorates, where our DFT code's match a calculation with all the electrons."}, "notes": ["Sites are numbered by element in the order of the structure's list, and are given only where an element's atoms differ by 0.05 e or more.", "A Bader charge is not an oxidation state: in a salt it's usually smaller, and in an alloy it also counts how the atoms share the space.", "Our own script averages the atoms' charges, and gives any maximum of the density on a bond between two like atoms of a non-metal or metalloid to those atoms.", "Electrons between the atoms, as in an electride, count as an atom's unless the density has a maximum there.", "The values leave out spin–orbit coupling.", "The remaining notes are on the crystal's structure and ground state.", "r²SCAN leaves the 4f electron of trivalent Ce at the Fermi level, which can make an insulator a metal. A partly filled 4f shell has several states in r²SCAN, and a calculation can end in one that is up to 0.1 eV per atom above the lowest."], "values": {"mean_charges_e": {"Ce": 1.26, "Re": -0.26, "B": -0.56}, "charges_of_unlike_sites_e": {"Re1": -0.58, "Re2": -0.25, "Re3": -0.22, "B1": -0.45, "B2": -0.66}, "mean_basin_volumes_Å3": {"Ce": 17.7, "Re": 17.5, "B": 8.7}}, "structure": {"cell": {"a": 10.64, "c": 14.463}, "sites": [["Ce", "6c", 0, 0, 0.3526], ["Ce", "18h", 0.1675, 0.8325, 0.015], ["Re", "3a", 0, 0, 0], ["Re", "18h", 0.0843, 0.9157, 0.8404], ["Re", "18h", 0.1573, 0.8427, 0.2478], ["B", "18g", 0.172, 0, 0.5], ["B", "18g", 0.3474, 0, 0.5]], "relaxed_in": "r²SCAN", "starting_structure": "a calculated one from the Materials Project"}, "ground_state": {"method": "r²SCAN", "program": "our DFT code", "energy_above_hull_meV_per_atom": 0, "magnetic_order": "none"}, "run_times": {"this_property": ["Our DFT code, r²SCAN single point with Bader charges (33 atoms, 200 k-points): 97 s on 16 vCPUs (AMD EPYC)."]}}